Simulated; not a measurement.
{"film": "amorphous In–Zn oxide (In:Zn = 2:1)", "atoms_in_a_cell": {"In": 48, "Zn": 24, "O": 96}, "method": "Plane-wave PAW calculations in our DFT code, on periodic amorphous cells of about 72 metal atoms, which a learned potential quenched and r²SCAN relaxed. The other methods are single points there, and the nuclei are at rest. DD-PBE0 has 1/ε∞ of exact exchange, and HISS is a double range-separated hybrid. DD-RSH-CAM has Thomas and Fermi's range here, counting the d shells, which isn't fitted to ε(q) as the published method's is. In the gaps that share is 0.246 and that range 1.28 Å⁻¹, while for ε∞ DD-PBE0's share is 1.11 over r²SCAN's ε∞ of the cell. The structures are from the one k-point (¼, ¼, ¼), and the levels and masses from a 2×2×2 mesh that includes Γ. Permittivities are by perturbation theory, with the field on a shifted 2×2×2 mesh. The middle of the smooth cutoff is at 540 eV, or 510 in the hybrids and 570 in TASK, and the ageing's trials were at 330.", "film's_making": "The film is modelled by 8 cubic, periodic and stoichiometric cells of 168 atoms, with no surface and no hydrogen of their own. A learned potential cooled each from a melt, at 30 K/ps from 1,900 to 700 K, at no pressure. Most compositions were cooled more slowly, but those like this one then tend to crystallise. r²SCAN relaxed the cells to zero pressure, though a cube keeps a shear stress of about 1 GPa, and aged them: it put a vacancy (neutral, and +2) or a proton at each O, or a hydride beside each metal atom, relaxed, undid that and relaxed again, and kept any form that was over 0.04 eV lower with no O–O or metal–metal bond. A wider search can still find lower ones. A sputtered or ALD film isn't made so, and its structure may differ.", "definitions": "The gap is from the highest filled level to the lowest empty one. The former is a localised tail state, so it isn't a Tauc gap. An edge's zero is the electrostatic potential within 0.5 Å of the O nuclei, less the free atom's, as a mean. It depends on the PAW datasets, so only changes between films in one method mean anything. Those aren't band offsets, since the zero moves with O's neighbours, as a core level does. The mass is the mean of three at the conduction band's minimum, with no carriers. The ions' part is harmonic and at fixed strain, and one soft mode can raise it greatly, so a film's is its cells' median. A metal atom is bonded to each O within 2.65 Å for In, 2.4 for Ga and 2.5 for Zn. The number of atoms that a state is spread over is the inverse of the sum of their shares' squares. Bragg strength is the mean of the three largest |⟨exp(ik·r)⟩|², and crystal-like atoms are counted by Steinhardt's q₆, each for the more ordered of the cations and the anions. A cell that passed 0.35 or 25% was dropped.", "known_errors": "In one cell of InGaZnO₄, Γ alone gave gaps within 0.05 eV (1.1%) of this mesh's in r²SCAN, TASK, HSE06, PBE0, DD-RSH-CAM and G₀W₀, and finer meshes raised r²SCAN's ε∞ by 0.4%. G₀W₀'s gap there, at Γ, was 21% wider from HSE06 than from r²SCAN. Before any ageing, eight cells of InGaZnO₄ that were three times as large had mean gaps at Γ 11 ± 4% narrower in r²SCAN and 7 ± 2% in HSE06 than eight of this size (with standard errors). So the gap isn't converged in size, probably since a larger cell holds a deeper tail state. In r²SCAN those cells were 1.3 ± 0.8% denser, and their mean bonds 0.1 to 0.2% longer. For ten cells drawn at random across the films, r²SCAN in VASP (at 600 eV, with its own PAW datasets) gave gaps at Γ 1.2 to 2.7% narrower than our DFT code's, and pressures of 0.8 to 1.1 GPa, which our DFT code's stiffnesses turn into 0.8 to 1.2% more volume. With harder datasets, at 750 eV and Γ alone, one of them had −0.6 GPa.", "lab_check": "Against measured films, r²SCAN's densities of InGaZnO₄, In₂O₃ and Ga₂O₃ were 2.3% off and the peaks of six bond lengths 0.9% (root mean squares), within our bars of 5 and 2%. Ten measured gaps, of eight compositions from In:Ga:Zn 1:0:1 to Ga₂O₃, were compared with the nearest of ours. On average HSE06's were 21% too narrow, which misses our bar of 15%, r²SCAN's 56%, TASK's 25% and those of G₀W₀ on r²SCAN 6%, while HISS's were 8% too wide, DD-PBE0's 9% and DD-RSH-CAM's 34%. A measured gap is an extrapolated onset, which leaves out the tail states that set these. HSE06's changes with composition were off by 18% of the measured changes (0.14 eV), within our bar of 50%. With no bar set, for InGaZnO₄ and Ga₂O₃ the root of DD-PBE0's ε∞ was 3 to 5% under the refractive index at 620 to 980 nm, and that ε∞ with the ions' part was 1 and 10% over the static permittivity. The masses and edges weren't checked.", "cell": 3, "structure_in_r²SCAN": {"cube's_side_Å": 13.0295, "positions_Å": ["In 12.196 8.594 4.391", "In 9.020 6.291 0.142", "In 0.607 0.754 8.641", "In 10.534 1.706 4.320", "In 12.320 10.315 1.022", "In 9.043 6.206 3.933", "In 9.638 9.312 12.260", "In 3.082 0.139 10.974", "In 7.705 1.612 0.778", "In 10.742 3.706 1.640", "In 1.770 6.484 5.268", "In 6.970 4.487 1.631", "In 9.575 3.725 6.513", "In 12.915 10.103 7.265", "In 2.181 2.235 0.773", "In 1.786 8.261 1.446", "In 12.587 5.680 11.856", "In 4.404 10.321 2.974", "In 6.567 8.323 4.571", "In 6.319 8.302 10.668", "In 7.166 11.383 13.008", "In 7.611 12.805 7.231", "In 6.694 4.851 11.039", "In 4.127 6.709 8.189", "In 9.524 0.068 11.327", "In 12.596 1.931 11.353", "In 5.732 11.382 9.610", "In 2.638 4.075 10.514", "In 7.530 6.398 7.309", "In 3.125 9.180 6.429", "In 12.117 3.842 8.956", "In 7.572 11.830 3.447", "In 6.508 8.335 1.232", "In 1.951 3.493 7.342", "In 6.923 1.317 10.139", "In 9.266 6.917 10.061", "In 12.157 4.730 4.961", "In 11.264 7.025 7.046", "In 12.401 11.748 11.158", "In 11.714 6.823 1.808", "In 4.146 10.185 12.403", "In 5.995 3.392 7.785", "In 12.429 0.537 1.248", "In 9.068 10.722 9.360", "In 7.417 1.804 4.380", "In 12.234 8.608 10.256", "In 5.585 4.916 5.125", "In 3.922 6.374 2.885", "Zn 10.467 11.943 3.652", "Zn 2.102 11.878 1.072", "Zn 9.298 9.791 5.883", "Zn 2.106 10.910 9.361", "Zn 0.990 6.653 8.555", "Zn 2.297 3.802 3.938", "Zn 2.548 8.007 10.984", "Zn 4.548 6.412 12.597", "Zn 6.469 9.466 7.389", "Zn 1.752 5.286 0.792", "Zn 0.034 0.410 5.676", "Zn 1.696 10.719 4.116", "Zn 4.372 0.803 8.188", "Zn 4.751 2.821 2.709", "Zn 4.826 0.036 1.334", "Zn 9.294 9.011 2.490", "Zn 2.394 12.369 6.642", "Zn 9.966 1.791 8.749", "Zn 4.254 1.881 5.678", "Zn 9.734 3.443 11.500", "Zn 4.801 2.935 12.408", "Zn 5.197 11.741 5.531", "Zn 10.678 12.565 7.035", "Zn 2.666 0.423 3.591", "O 11.309 12.943 5.082", "O 11.489 11.847 2.084", "O 2.566 12.962 8.746", "O 11.494 2.951 5.739", "O 1.513 12.508 4.838", "O 8.935 5.076 2.131", "O 2.295 10.268 2.265", "O 11.716 9.843 12.128", "O 3.403 2.223 3.991", "O 4.985 8.289 6.807", "O 1.123 1.588 6.771", "O 4.521 4.834 11.559", "O 12.588 12.205 7.384", "O 4.291 1.942 1.050", "O 6.963 6.512 9.581", "O 11.000 5.354 0.325", "O 11.836 4.999 2.937", "O 5.270 8.152 12.484", "O 4.241 12.449 3.044", "O 1.550 0.557 1.946", "O 0.421 6.737 0.627", "O 2.652 5.207 8.707", "O 1.382 4.663 12.024", "O 11.508 1.978 2.523", "O 3.644 10.956 10.419", "O 10.167 7.985 0.826", "O 7.823 7.780 2.946", "O 8.977 0.427 3.407", "O 12.634 8.218 8.172", "O 10.218 5.625 5.608", "O 9.010 1.913 10.438", "O 6.639 3.370 12.831", "O 8.235 7.833 11.731", "O 7.458 0.429 12.114", "O 0.188 2.264 0.243", "O 11.230 6.828 10.834", "O 2.385 9.064 12.588", "O 11.366 0.388 12.283", "O 12.736 6.766 5.308", "O 6.394 1.339 7.971", "O 3.102 2.255 11.647", "O 6.046 10.506 11.492", "O 3.914 2.732 7.481", "O 1.238 4.362 5.455", "O 7.787 8.568 6.268", "O 3.614 12.298 12.912", "O 2.034 10.569 7.470", "O 3.579 10.448 4.928", "O 5.905 2.901 5.401", "O 8.124 9.777 1.013", "O 5.004 0.345 10.088", "O 12.672 5.436 7.773", "O 11.680 3.827 11.059", "O 4.181 7.810 9.948", "O 5.377 10.277 1.134", "O 2.330 7.353 7.084", "O 7.734 4.324 7.169", "O 5.443 5.461 7.224", "O 9.220 10.475 3.929", "O 3.577 5.418 4.760", "O 10.676 12.077 9.859", "O 5.340 4.766 2.906", "O 10.154 3.736 8.470", "O 4.101 0.107 6.311", "O 9.451 2.680 0.326", "O 12.798 8.794 2.309", "O 7.174 6.242 5.075", "O 9.438 6.849 8.030", "O 0.758 9.546 5.315", "O 0.869 0.291 10.783", "O 8.752 5.128 11.374", "O 11.105 9.120 6.130", "O 8.972 3.117 4.568", "O 1.136 3.038 9.286", "O 10.076 9.039 10.025", "O 6.827 6.233 0.494", "O 9.377 1.034 7.085", "O 6.144 3.253 9.898", "O 2.293 3.952 2.029", "O 6.216 10.425 4.216", "O 0.418 11.781 0.113", "O 7.697 12.413 9.419", "O 5.906 11.330 7.423", "O 10.544 7.677 3.459", "O 6.885 12.964 5.175", "O 2.105 7.349 3.390", "O 6.850 12.735 1.603", "O 6.783 2.490 2.483", "O 11.872 1.662 9.306", "O 0.911 7.216 10.457", "O 0.278 10.420 9.762", "O 8.882 11.154 11.769", "O 9.184 11.230 7.225", "O 5.085 8.126 3.010", "O 7.109 9.584 9.216", "O 3.245 6.605 0.953"], "greatest_shear_stress_from_being_held_cubic_GPa": 0.6}, "network_in_r²SCAN": {"percent_of_atoms_by_their_number_of_bonds": {"In": {"4": 2, "5": 48, "6": 50}, "Zn": {"3": 4, "4": 79, "5": 17}, "O": {"3": 24, "4": 75, "5": 1}}, "bonds'_quartiles_Å": {"In–O": [2.109, 2.168, 2.23], "Zn–O": [1.938, 1.982, 2.053]}, "percent_of_linked_polyhedra_that_share": {"a corner": 72, "an edge": 28, "a face": 0}, "radius_of_a_cell's_widest_void_to_the_nuclei_Å": 2.6, "Bragg_strength": 0.14, "percent_of_crystal-like_atoms": 1, "mean_Bader_charges_e": {"In": 1.92, "Zn": 1.29, "O": -1.28}}, "edge_states_in_HSE06": {"highest_filled": {"atoms_that_it_is_spread_over": 11, "percent_on": {"In": 6, "Zn": 4, "O": 90}}, "lowest_empty": {"atoms_that_it_is_spread_over": 151, "percent_on": {"In": 38, "Zn": 12, "O": 50}}}, "warnings_on_these_values": ["permittivities: soft_polar_mode"], "values": {"gap, in eV": {"r²SCAN": 0.89, "TASK": 1.73, "HSE06": 1.87, "HISS": 2.75, "DD-PBE0": 2.52, "DD-RSH-CAM": 3.21, "G₀W₀ on r²SCAN": 2.07}, "valence edge against a reference at the O atoms, in eV": {"r²SCAN": -10.27, "TASK": -10.77, "HSE06": -11.02, "HISS": -12.04, "DD-PBE0": -11.41, "DD-RSH-CAM": -12.14}, "conduction edge against a reference at the O atoms, in eV": {"r²SCAN": -9.39, "TASK": -9.04, "HSE06": -9.15, "HISS": -9.29, "DD-PBE0": -8.88, "DD-RSH-CAM": -8.93}, "electron's effective mass, in m₀": {"r²SCAN": 0.189, "TASK": 0.245, "HSE06": 0.22}, "optical permittivity ε∞": {"r²SCAN": 4.57, "DD-PBE0": 4.08}, "ions' part of the static permittivity": {"r²SCAN": 9.9}, "density, in g/cm³": {"r²SCAN": 6.47}, "mean In–O bond, in Å": {"r²SCAN": 2.18}, "mean Zn–O bond, in Å": {"r²SCAN": 2.003}, "mean number of bonds of In": {"r²SCAN": 5.48}, "mean number of bonds of Zn": {"r²SCAN": 4.12}, "mean number of bonds of O": {"r²SCAN": 3.77}}, "ageing_in_r²SCAN": {"trials": 361, "of_which_lowered_the_cell": 1, "lower_forms_taken": 1, "each_cell's_fall_in_energy_eV": [0.05], "like_trials_afterwards_at_random_sites": 24, "falls_of_over_0.04_eV_in_those": []}, "note_on_the_runs": "A run of the ageing, or of its test, holds dozens to hundreds of relaxations, of which only the longest gives the steps and atoms below. A figure in a warning there is one run's.", "run_times": ["anneals by molecular dynamics, and relaxations with a learned potential, and not DFT, 3 runs (168 atoms): 133 to 967 s each on one shared H100.", "r²SCAN relaxation of the atoms and the volume, in our DFT code (168 atoms): 11 s on one H200.", "r²SCAN relaxations that age the cell, in our DFT code (167 atoms): 1,117 s on one H200.", "r²SCAN relaxation of the atoms and the volume, in our DFT code (168 atoms): 29 s on 16 vCPUs (AMD EPYC).", "permittivities by perturbation theory, in r²SCAN and then DD-PBE0, in our DFT code (168 atoms): 181 s on one H200.", "single points in r²SCAN, TASK, HSE06, HISS, DD-PBE0, DD-RSH-CAM, with the search for lower states, in our DFT code (168 atoms): 206 s on one H200.", "G₀W₀ on r²SCAN, in our DFT code (168 atoms): 48 s on one H200.", "effective masses by perturbation theory, in r²SCAN, TASK and HSE06, in our DFT code (168 atoms): 30 s on one H200.", "r²SCAN relaxations that test the cell's ageing, in our DFT code (167 atoms): 105 s on one H200."]}